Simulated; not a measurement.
{"formula": "Rh2(SeO3)3", "space_group": "P6_3/m", "property": "lattice thermal conductivity", "of": {"temperature_K": 300}, "method": {"name": "the phonons' Boltzmann equation with three-phonon, four-phonon and isotope scattering, and wave-like tunnelling between branches, on forces from r²SCAN", "program": "The DFT code, phono3py 4.13 and FourPhonon 1.3, with our own scripts for the force constants", "known_error": "In our test of r²SCAN near 300 K on 44 crystals that are bonded in three dimensions, it lay typically 13% above single crystals' measured values and 50% above polycrystals', and one in ten was off by a factor of 2."}, "notes": ["The crystal is taken as perfectly ordered, and any mixing of its elements on one kind of site, as in a solid solution, would usually lower the conductivity, and greatly if their masses differ widely.", "The conductivity is a mean over directions, for the perfect lattice as it is at 0 K, whether or not that survives to this temperature.", "The force constants were fitted to the forces in 50 randomly displaced supercells, with Born charges found by perturbation theory with r²SCAN.", "The strongest bonds set the cubic forces' share, which says little of a loosely held atom.", "The carriers' medians are weighted by the heat that each mode carries, and that of the free path needn't be the product of the other two. These medians follow whichever modes still carry the heat, so more scattering can raise them.", "The carriers' speed along a direction is only its part that way, and the figures that name no direction are of the mean.", "Branches are counted from the lowest at each wavevector.", "The phonons' mesh has 175 wavevectors, and a listed mode's share of the heat is that of all its equivalent wavevectors together. The modes nearest Γ also stand for the longer waves that the mesh misses, so their shares, and those of the lowest frequencies, depend on the mesh.", "Tunnelling between branches is in the conductivity, and is left out of the shares of the heat and of the medians.", "An element's sites are numbered in the order in which the structure lists them.", "Wavevectors q are in the reciprocal axes of the conventional cell.", "The remaining notes are on the crystal's structure and ground state.", "In our tests on compounds of Rh, Ir, Pd, Pt or Au with oxygen or a halogen, the gap in r²SCAN was typically 30 to 50% narrower than HSE06's, which may itself be too wide."], "structure": {"cell": {"a": 7.854, "c": 7.482}, "sites": [["Rh", "4f", "1/3", "2/3", 0.0632], ["Se", "6h", 0.3135, 0.0411, 0.25], ["O", "6h", 0.11, 0.5366, 0.25], ["O", "12i", 0.1823, 0.7701, 0.569]], "relaxed_in": "r²SCAN", "starting_structure": "a calculated one from the Open Quantum Materials Database"}, "values": {"conductivity_W_per_m_K": 6.9, "conductivity_by_axis_W_per_m_K": {"a": 4.2, "b": 4.2, "c": 12}, "isotopically_pure_conductivity_W_per_m_K": 7.0, "conductivity_in_100_nm_grains_W_per_m_K": 3.6, "conductivity_by_axis_within_one_100_nm_grain_W_per_m_K": {"a": 2.2, "b": 2.2, "c": 6.5}, "frequency_below_which_heat_is_carried_in_100_nm_grains_cm-1": {"50%": 53, "90%": 148}, "percent_of_heat_by_the_lowest_three_branches_in_100_nm_grains": 71, "lattice_thermal_diffusivity_mm2_per_s": 3.2, "isochoric_heat_capacity_MJ_per_m3_K": 2.16, "heat_carriers": {"median_free_path_nm": 82, "median_speed_km_per_s": 2.4, "median_lifetime_ps": 32, "percent_of_heat_capacity_that_carries_half_the_heat": 0.71}, "heat_carriers_along_the_best_direction": {"median_speed_km_per_s": 2.5, "median_lifetime_ps": 31, "percent_of_heat_capacity_that_carries_half_the_heat": 0.56}, "heat_carriers_along_the_worst_direction": {"median_speed_km_per_s": 1.5, "median_lifetime_ps": 42, "percent_of_heat_capacity_that_carries_half_the_heat": 0.33}, "frequency_below_which_heat_is_carried_cm-1": {"50%": 42, "90%": 94}, "percent_of_heat_by_frequency_cm-1": {"0 to 20": 8, "20 to 40": 40, "40 to 60": 25, "60 to 80": 14, "80 to 100": 6, "100 to 120": 1, "120 to 140": 1, "140 to 160": 1, "over 160": 4}, "percent_of_heat_by_branch": {"1": 24, "2": 26, "3": 33, "4": 3, "5": 5, "6": 1, "7 to 84": 7}, "modes_that_carry_the_most_heat": [{"branch": 3, "at": "q = (1/5, 0, 1/7)", "equivalent_wavevectors": 12, "frequency_cm-1": 47, "speed_km_per_s": 4.0, "lifetime_ps": 32, "percent_of_heat": 9.0}, {"branch": 3, "at": "q = (0, 0, 1/7)", "equivalent_wavevectors": 2, "frequency_cm-1": 32, "speed_km_per_s": 4.9, "lifetime_ps": 170, "percent_of_heat": 8.9}, {"branch": 2, "at": "q = (1/5, 0, 1/7)", "equivalent_wavevectors": 12, "frequency_cm-1": 27, "speed_km_per_s": 2.3, "lifetime_ps": 61, "percent_of_heat": 5.4}, {"branch": 1, "at": "q = (1/5, 0, 1/7)", "equivalent_wavevectors": 12, "frequency_cm-1": 24, "speed_km_per_s": 2.2, "lifetime_ps": 61, "percent_of_heat": 5.2}, {"branch": 3, "at": "q = (1/5, 0, 0)", "equivalent_wavevectors": 6, "frequency_cm-1": 33, "speed_km_per_s": 3.1, "lifetime_ps": 46, "percent_of_heat": 4.9}, {"branch": 2, "at": "q = (1/5, 0, 0)", "equivalent_wavevectors": 6, "frequency_cm-1": 25, "speed_km_per_s": 2.5, "lifetime_ps": 71, "percent_of_heat": 4.8}, {"branch": 1, "at": "q = (1/5, 0, 0)", "equivalent_wavevectors": 6, "frequency_cm-1": 18, "speed_km_per_s": 1.8, "lifetime_ps": 110, "percent_of_heat": 3.9}, {"branch": 3, "at": "q = (1/5, 0, 2/7)", "equivalent_wavevectors": 12, "frequency_cm-1": 70, "speed_km_per_s": 4.1, "lifetime_ps": 14, "percent_of_heat": 3.1}], "heat_capacity_weighted_anharmonic_linewidth_percent_of_frequency": 1.8, "cubic_forces_at_classical_thermal_displacements_percent_of_harmonic": 16, "four_phonon_percent_of_heat_carrying_phonons_scattering": 8, "tunnelling_percent_of_conductivity": 3}, "ground_state": {"method": "r²SCAN", "program": "dft", "energy_above_hull_meV_per_atom": 13, "magnetic_order": "none"}, "notes_on_the_results": {"notes": ["The conductivity would be 10% higher without four-phonon scattering, and 1% lower in the relaxation-time approximation.", "Our own correction for the longest sound waves, which phono3py's mesh samples poorly, gives 16% of the conductivity.", "The grains' walls are taken to scatter every phonon. The conductivity in grains includes 0.24 W/(m K) of tunnelling, which was calculated again with the walls' scattering added to the modes' widths. The values by axis within one grain include tunnelling.", "Tunnelling isn't calculated again for the mean values without four-phonon scattering and with one isotope of each element, but is held at 0.24 W/(m K).", "By the fitted force constants, the lowest optical mode at Γ is 91 cm⁻¹, moving the atoms mostly along c, with 44% of its kinetic energy on O (39% on O2), 40% on Rh and 16% on Se; and the lowest mode of the waves that double the cell, at M, is 35 cm⁻¹, moving the atoms mostly perpendicular to c, with 38% of its kinetic energy on Se, 37% on Rh and 24% on O (17% on O2). Under 40 cm⁻¹ the fit can be off by tens of cm⁻¹, and can hide a weak instability. A mode can be low because its atoms are heavy, so these shares needn't show which atom is held most loosely.", "A separate calculation of its harmonic spectrum, by frozen waves, found no imaginary mode at its own wavevectors."]}, "run_times": {"this_property": ["Drawing of randomly displaced supercells: 3 s on 4 vCPUs (AMD EPYC).", "r²SCAN single point, 54 runs: from 23 s (84 atoms, 12 k-points) to 2.1 min (140 atoms, 12 k-points) on 16 vCPUs, summing to 43 min.", "r²SCAN DFPT permittivity and Born charges with their ground state (28 atoms, 4×4×4 k-mesh, further k-points of its own for the field's response): 36 s on 16 vCPUs (Intel Xeon).", "phono3py and FourPhonon, phonon Boltzmann transport with three-phonon scattering and randomly sampled four-phonon processes, after a fit of force constants to given forces (28 atoms, 175 three-phonon q-points): 4.4 min on 16 vCPUs (AMD EPYC).", "Together these used 13 vCPU-hours."]}}